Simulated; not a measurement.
{"formula": "RbPdPuTe3", "space_group": "P2_1/m", "property": "relaxed structure and formation energy", "method": {"name": "r²SCAN+rVV10", "program": "dft", "known_error": "On compounds of Pa to Cm in our tests, with or without rVV10, it missed over 50 measured formation enthalpies by 0.07 to 0.08 eV per atom and 147 volumes by 2.2% on average."}, "notes": ["A learned potential took the relaxation's first steps, and DFT finished it. No distortion of lower symmetry was looked for, except any that an order of spins or orbitals brings, so the crystal may be unstable against one.", "The values with spin–orbit coupling rest on a further run, with no atom moved and the spins started along c. All the others leave it out. With Pa to Cm we haven't tested the coupling's effect on the formation energy against measurement, and it can differ much between functionals and between programs.", "The hull is built from a list of measured and predicted phases of these elements, in the same method. Most of those were relaxed by a learned potential and then loosely by DFT, which in a few left the potential's cell as it was.", "In our tests the cohesive energies of 22 transition metals missed by 0.4 eV per atom on average, and a compound carries its elements' errors in proportion.", "In our tests the cohesive energies of Th to Cm missed by up to 1 eV per atom.", "The density takes Pu's mass number as 244.", "The states at the Fermi level are averaged over about 0.1 eV.", "A label such as Te1 counts that element's sites, in the structure's order.", "Our list of phases has no other structure of this formula, so none was compared.", "A partly filled 5f shell has several states in r²SCAN, and a calculation can end in one that is up to 0.1 eV per atom above the lowest, with another gap and another ranking of the magnetic orders. In our tests, r²SCAN's volumes for metals with moments on plutonium ran from 6% too small to 10% too large.", "The moments on plutonium are the spins alone, without the orbital moment, which opposes the spin and is usually as large or larger. The real moments on plutonium, and their order, may be quite different, and in many such metals they vanish. With five 5f electrons plutonium's real moment is about 1 μB at most, and with six it is zero, so a larger spin here doesn't mean a larger real moment.", "Plutonium has no stable isotope, so this crystal is radioactive.", "DFT can miss strong correlation in the 5f bands of plutonium, so the real states at the Fermi level may be quite different.", "r²SCAN+rVV10 can give a metal moments that are too large, or that the real one lacks, and can choose the wrong order."], "caution": "Some of these results are doubtful; see the notes after them.", "structure": {"cell": {"a": 9.765, "b": 4.396, "c": 10.312, "beta": 111.18}, "sites": [["Rb", "2e", 0.2131, 0.25, 0.2494], ["Pd", "2e", 0.088, 0.25, 0.5933], ["Pu", "2e", 0.6874, 0.25, 0.1524], ["Te", "2e", 0.1042, 0.25, 0.8663], ["Te", "2e", 0.5326, 0.25, 0.8306], ["Te", "2e", 0.7971, 0.25, 0.468]], "relaxed_in": "r²SCAN+rVV10", "before_relaxation": {"source": "a calculated one from the Alexandria database", "space_group": "P2_1/m", "cell": {"a": 9.845, "b": 4.451, "c": 10.502, "beta": 110.58}, "sites": [["Rb", "2e", 0.207, 0.25, 0.247], ["Pd", "2e", 0.0833, 0.25, 0.5929], ["Pu", "2e", 0.6825, 0.25, 0.1509], ["Te", "2e", 0.1142, 0.25, 0.8662], ["Te", "2e", 0.5329, 0.25, 0.8377], ["Te", "2e", 0.7957, 0.25, 0.4605]]}}, "values": {"formation_energy_eV_per_atom": -0.991, "energy_above_hull_meV_per_atom": 103, "cohesive_energy_eV_per_atom": 3.74, "band_gap_eV": 0.0, "states_at_fermi_level_per_eV_per_atom": 0.4, "unenhanced_sommerfeld_coefficient_mJ_per_K2_per_mol_of_atoms": 0.93, "density_g_per_cm3": 6.59, "volume_Å3_per_atom": 34.39, "magnetic_order": "antiferromagnetic", "kind_of_order_is_decided_in_this_method": true, "net_moment_μB_per_formula_unit": 0.0, "formation_energy_with_spin_orbit_eV_per_atom": -0.991, "band_gap_with_spin_orbit_eV": 0.0, "states_at_fermi_level_with_spin_orbit_per_eV_per_atom": 0.41, "dimensions_of_bonding": 3, "is_polar": false, "nearest_neighbours_Å": {"Pd–Te": 2.65, "Pu–Te": 3.04, "Rb–Te": 3.63}, "neighbours": {"Rb": "7 Te (4 at 3.63, 2 at 3.68 and 1 at 3.70 Å)", "Pd": "4 Te (2 at 2.65, 1 at 2.66 and 1 at 2.76 Å), 2 Pd at 3.02 Å and 2 Pu at 3.52 Å [PdTe₄ tetrahedron, angles 99 to 112°]", "Pu": "6 Te at 3.04 to 3.12 Å and 2 Pd at 3.52 Å [PuTe₆ octahedron, angles 86 to 95°]", "Te1": "1 Pd at 2.76 Å, 2 Pu at 3.05 Å and 3 Rb (2 at 3.63 and 1 at 3.70 Å)", "Te2": "3 Pu (1 at 3.11 and 2 at 3.12 Å) and 2 Rb at 3.63 Å", "Te3": "3 Pd (2 at 2.65 and 1 at 2.66 Å), 1 Pu at 3.04 Å and 2 Rb at 3.68 Å"}, "lowest_mixture_of_other_formulas": [{"formula": "RbPuTe2", "space_group": "R-3m", "share_of_atoms": 0.667, "formation_energy_eV_per_atom": -1.453, "structure_is_by_analogy": true}, {"formula": "Pd3Te2", "space_group": "R32", "share_of_atoms": 0.208, "formation_energy_eV_per_atom": -0.389, "structure_is_from": "OQMD"}, {"formula": "PdTe2", "space_group": "P-3m1", "share_of_atoms": 0.125, "formation_energy_eV_per_atom": -0.349, "structure_is_from": "the Materials Project"}], "energy_above_that_mixture_meV_per_atom": 103}, "notes_on_the_results": {"notes": ["Through its 4 Te, Pd shares edges with 2 Pd and 2 Pu, and corners with 2 Pd (Pd–Te–Pd 112°) and 1 Pu. Through its 6 Te, Pu shares edges with 2 Pd and 4 Pu, and a corner with 1 Pd. That count leaves out Rb.", "The formation energy is relative to bcc Rb, fcc Pd (ferromagnetic in r²SCAN+rVV10, unlike the real metal; the moments lower that metal by about 10 meV per Pd atom), distorted δ-Pu (not its usual form, antiferromagnetic in r²SCAN+rVV10, unlike the real metal) and trigonal Te.", "Against the structure on which the magnetic orders were first compared, the lowest one's relaxation strains the crystal by up to 1.7% and shifts atoms by up to 0.07 Å."]}, "run_times": {"relaxation_and_ground_state": ["The learned potential PET-OMat, first guess at the structure, which DFT may not use (12 atoms): 8 s on 4 vCPUs (Intel Xeon).", "r²SCAN+rVV10 single point (12 atoms, 30 k-points, spin-polarised): 9.9 min on 4 vCPUs (Intel Xeon).", "r²SCAN+rVV10 single point, 14 runs (spin-polarised): from 1.9 min (12 atoms, 120 k-points, light settings) to 29 min (24 atoms, 120 k-points) on 16 vCPUs (Intel Xeon), summing to 1.8 h.", "r²SCAN+rVV10 single point, 3 runs (24 atoms, spin-polarised): from 8.1 min (60 k-points, light settings) to 90 min (120 k-points) on 32 vCPUs (Intel Xeon), summing to 2.5 h.", "r²SCAN+rVV10 relaxation, 4 runs (spin-polarised): from 11 min (12 atoms, 100 k-points, 6 steps) to 15 min (12 atoms, 240 k-points, 5 steps) on 16 vCPUs (Intel Xeon), summing to 50 min.", "r²SCAN+rVV10 relaxation, 3 runs (spin-polarised): from 18 min (12 atoms, 216 k-points, 3 steps) to 1.9 h (24 atoms, 60 k-points, 7 steps) on 32 vCPUs (Intel Xeon), summing to 2.6 h.", "r²SCAN+rVV10 relaxation, with its SCF unconverged, 2 runs (spin-polarised): 7.0 min (12 atoms, 216 k-points) and 20 min (24 atoms, 60 k-points) on 16 vCPUs (Intel Xeon).", "r²SCAN+rVV10 single point with band energies (12 atoms, 216 k-points, bands at 186 k-points, spin-polarised): 20 min on 16 vCPUs (Intel Xeon).", "r²SCAN+rVV10 single point with density of states (12 atoms, 48 k-points, 384-point k-mesh for the density of states, spin-polarised): 2.8 min on 16 vCPUs (Intel Xeon).", "r²SCAN+rVV10+SOC single point with density of states (12 atoms, 48 k-points, 384-point k-mesh for the density of states): 22 min on 16 vCPUs (Intel Xeon).", "Together these used 224 vCPU-hours."]}}